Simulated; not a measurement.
{"formula": "Sc2ZrIr", "space_group": "Cmcm", "property": "plasma frequency and Fermi velocity", "method": {"name": "r²SCAN", "program": "The DFT code and BoltzTraP2 26.3.1", "known_error": "In our tests on 28 metals, its plasma frequencies missed the measured ones by 13% in the median and were mostly too high, most of all in the magnets Fe and FeSn, at 1.7 and 2.6 times the measured."}, "notes": ["BoltzTraP2 interpolated the bands from 238 irreducible k-points. The sums over the Fermi surface are at 300 K, without spin–orbit coupling. The plasma frequency is Drude's, unscreened. All electrons are taken to have one mean free path λ, which isn't calculated. Correlations that make electrons heavier are left out."], "values": {"plasma_frequency_eV": 2.89, "rms_fermi_velocity_1e5_m_per_s": 2.83, "resistivity_times_mean_free_path_1e-16_ohm_m2": 17.5, "lowest_plasma_frequency_eV": 1.83, "highest_plasma_frequency_eV": 4.02, "resistivity_times_mean_free_path_along_best_axis_1e-16_ohm_m2": 9.32, "resistivity_times_mean_free_path_along_worst_axis_1e-16_ohm_m2": 41.5}, "structure": {"cell": {"a": 3.487, "b": 11.149, "c": 8.739}, "sites": [["Sc", "8f", 0, 0.1368, 0.0653], ["Zr", "4c", 0, 0.4372, 0.25], ["Ir", "4c", 0, 0.7546, 0.25]], "relaxed_in": "r²SCAN", "starting_structure": "a calculated one from the Alexandria database"}, "ground_state": {"method": "r²SCAN", "program": "dft", "energy_above_hull_meV_per_atom": 88, "magnetic_order": "none"}, "notes_on_the_results": {"notes": ["The plasma frequency is 4.02 eV along a, 2.37 along c and 1.83 along b, with a root mean square of 2.89. On their own k-mesh, these sums have 0.85 states per eV and atom at the Fermi level.", "The resistivity times λ is 9.32 × 10⁻¹⁶ Ω m² along a, 25.1 along c and 41.5 along b, with a harmonic mean of 17.5."]}, "run_times": {"this_property": ["r²SCAN single point with band energies (8 atoms, 288 k-points, bands at 88 k-points): 19 s on 4 vCPUs (AMD EPYC).", "r²SCAN single point with band energies, 2 runs (8 atoms, 288 k-points): 11 s (bands at 320 k-points) and 13 s (bands at 238 k-points) on 16 vCPUs (AMD EPYC).", "BoltzTraP2, band interpolation and Boltzmann transport, 2 runs (8 atoms, 8 bands): 3 s (88 irreducible k-points) and 3 s (238 irreducible k-points) on 4 vCPUs (Intel Xeon).", "Together these used 8.1 vCPU-minutes."]}}